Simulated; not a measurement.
{"formula": "GaTaCl6", "space_group": "R-3", "property": "band gap", "method": {"name": "HSE06, without phonons or spin–orbit coupling, but for the values that name the coupling", "program": "dft", "known_error": "We have no test on such crystals, and in our tests on other compounds of early transition metals HSE06 was usually wider than the measured gap, mostly an edge of absorption, by 0.4 to 1.0 eV."}, "notes": ["HSE06's band edges were sought on its k-mesh, at points where the ground state's bands lie at or near their edges, and where its own levels pointed to a narrower gap. So a place that symmetry doesn't fix is usually taken from those bands, and is only rough.", "The change that spin–orbit coupling makes to the gap is from HSE06 made self-consistent with it.", "Coordinates of k are in the reciprocal axes of the conventional cell."], "values": {"band_gap_eV": 2.47, "gap_type": "indirect", "valence_top_at": "near k = (0, 0, 1.17)", "conduction_bottom_at": "zone-boundary point k = (0.5, 0, 0.5)", "least_direct_gap_eV": 2.55, "least_direct_gap_at": "zone-boundary point k = (0.5, 0, 0.5)", "band_gap_with_spin_orbit_eV": 2.43, "least_direct_gap_with_spin_orbit_eV": 2.51}, "structure": {"cell": {"a": 6.408, "c": 17.849}, "sites": [["Ga", "3a", 0, 0, 0], ["Ta", "3b", 0, 0, 0.5], ["Cl", "18f", 0.0436, 0.3209, 0.4242]], "relaxed_in": "r²SCAN+rVV10", "starting_structure": "a calculated one from the Alexandria database"}, "ground_state": {"method": "r²SCAN+rVV10", "program": "dft", "energy_above_hull_meV_per_atom": 66, "band_gap_eV": 1.86, "band_gap_with_spin_orbit_eV": 1.81, "magnetic_order": "none"}, "run_times": {"this_property": ["HSE06 single point with band energies, 2 runs (8 atoms): 16 s (25 k-points, bands at 3 k-points) and 19 s (4×4×4 k-mesh, bands at 4 k-points) on 16 vCPUs (Intel Xeon).", "HSE06+SOC single point with band energies (8 atoms, 25 k-points, bands at 3 k-points): 95 s on 16 vCPUs (Intel Xeon).", "Together these used 35 vCPU-minutes."]}}